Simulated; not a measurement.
{"formula": "Ba2Pt6ZnAs", "space_group": "C2/m", "property": "relaxed structure and formation energy", "method": {"name": "r²SCAN", "program": "our DFT code", "known_error": "On alloys and other crystals with few anions or none in our tests, it missed measured formation enthalpies by 0.05 eV per atom and volumes by 1.5% on average. Its competing phases and elements may have used any of our builds. Put on one zero, their energies agreed within 0.13 meV per atom in nine of ten, but about one magnetic run in fifty ended in another state."}, "notes": ["A learned potential took the relaxation's first steps, and DFT finished it. No distortion of lower symmetry was looked for, except any that an order of spins or orbitals brings, so the crystal may be unstable against one.", "The values with spin–orbit coupling rest on a further run, with no atom moved. All the others leave it out. In our tests on six compounds, our DFT code and VASP differed by 0.01 eV per atom on average in the coupling's effect on the formation energy.", "The hull is built from a list of measured and predicted phases of these elements, in the same method. Most of those were relaxed by a learned potential and then loosely by DFT, which in a few left the potential's cell as it was.", "In our tests the cohesive energies of 22 transition metals missed by 0.4 eV per atom on average, and a compound carries its elements' errors in proportion.", "The states at the Fermi level are averaged over about 0.1 eV.", "A label such as Pt1 counts that element's sites, in the structure's order.", "Our list of phases has no other structure of this formula, so none was compared."], "values": {"formation_energy_eV_per_atom": -0.704, "energy_above_hull_meV_per_atom": 84, "cohesive_energy_eV_per_atom": 4.95, "band_gap_eV": 0.0, "states_at_fermi_level_per_eV_per_atom": 0.36, "unenhanced_sommerfeld_coefficient_mJ_per_K2_per_mol_of_atoms": 0.86, "density_g_per_cm3": 12.01, "volume_Å3_per_atom": 21.93, "magnetic_order": "none", "formation_energy_with_spin_orbit_eV_per_atom": -0.658, "band_gap_with_spin_orbit_eV": 0.0, "states_at_fermi_level_with_spin_orbit_per_eV_per_atom": 0.39, "dimensions_of_bonding": 3, "is_polar": false, "nearest_neighbours_Å": {"Pt–As": 2.45, "Pt–Zn": 2.57, "Ba–Pt": 3.2}, "neighbours": {"Ba": "11 Pt at 3.20 to 3.57 Å and 2 Zn at 3.62 Å", "Pt1": "1 As at 2.56 Å, 1 Zn at 2.57 Å, 4 Pt (2 at 2.66 and 2 at 2.74 Å) and 3 Ba (2 at 3.20 and 1 at 3.57 Å) [2 more Pt at 3.50 Å]", "Pt2": "1 As at 2.45 Å, 1 Zn at 2.59 Å, 4 Pt at 2.66 to 2.95 Å and 4 Ba at 3.38 to 3.57 Å", "Zn": "6 Pt (2 at 2.57 and 4 at 2.59 Å) and 4 Ba at 3.62 Å", "As": "6 Pt (4 at 2.45 and 2 at 2.56 Å)"}, "lowest_mixture_of_other_formulas": [{"formula": "Ba2Pt8As", "space_group": "Amm2", "share_of_atoms": 0.44, "formation_energy_eV_per_atom": -0.677, "structure_is_by_analogy": true}, {"formula": "PtZn", "space_group": "P4/mmm", "share_of_atoms": 0.2, "formation_energy_eV_per_atom": -0.632, "structure_is_from": "the Materials Project"}, {"formula": "BaPt2", "space_group": "Fd-3m", "share_of_atoms": 0.18, "formation_energy_eV_per_atom": -0.863, "structure_is_from": "the Materials Project"}, {"formula": "BaPtAs", "space_group": "P2_13", "share_of_atoms": 0.18, "formation_energy_eV_per_atom": -1.157, "structure_is_from": "the Materials Project"}], "energy_above_that_mixture_meV_per_atom": 84}, "structure": {"cell": {"a": 12.292, "b": 5.654, "c": 8.241, "beta": 130.03}, "sites": [["Ba", "4i", 0.2632, 0, 0.8198], ["Pt", "4i", 0.2467, 0, 0.3715], ["Pt", "8j", 0.0318, 0.239, 0.296], ["Zn", "2a", 0, 0, 0], ["As", "2d", 0, 0.5, 0.5]], "relaxed_in": "r²SCAN", "before_relaxation": {"source": "a calculated one from the Alexandria database", "space_group": "C2/m", "cell": {"a": 12.421, "b": 5.721, "c": 8.317, "beta": 130.11}, "sites": [["Ba", "4i", 0.2647, 0, 0.8185], ["Pt", "4i", 0.247, 0, 0.3781], ["Pt", "8j", 0.03, 0.238, 0.2958], ["Zn", "2a", 0, 0, 0], ["As", "2d", 0, 0.5, 0.5]]}}, "notes_on_the_results": {"notes": ["The formation energy is relative to bcc Ba, fcc Pt, hcp Zn and black As (not its usual form).", "No lower state came from starting with parallel spins."]}, "run_times": {"relaxation_and_ground_state": ["The learned potential PET-MAD, first guess at the structure, which DFT may not use (10 atoms): 18 s on 4 vCPUs (AMD EPYC).", "Our DFT code, r²SCAN single point, 2 runs (10 atoms): 9 s (180 k-points, light settings) and 12 s (45 k-points, spin-polarised) on 4 vCPUs (AMD EPYC).", "Our DFT code, r²SCAN single point, 3 runs (10 atoms): from 7 s (180 k-points, spin-polarised, light settings) to 15 s (400 k-points) on 16 vCPUs (AMD EPYC), summing to 32 s.", "Our DFT code, r²SCAN relaxation (10 atoms, 180 k-points, 6 steps): 35 s on 16 vCPUs (Intel Xeon).", "Our DFT code, r²SCAN single point with band energies (10 atoms, 200 k-points, bands at 300 k-points): 24 s on 16 vCPUs (AMD EPYC).", "Our DFT code, r²SCAN single point with density of states (10 atoms, 75 k-points, 600-point k-mesh for the density of states): 14 s on 16 vCPUs (AMD EPYC).", "Our DFT code, r²SCAN+SOC single point with density of states (10 atoms, 75 k-points, 600-point k-mesh for the density of states): 36 s on 16 vCPUs (AMD EPYC).", "Together these used 40 vCPU-minutes."]}}